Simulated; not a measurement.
{"film": "amorphous In–Ga–Zn oxide (In:Ga:Zn = 1:3:2)", "defect": "two H in an oxygen vacancy", "method": "Plane-wave PAW DFT in VASP 6.6.1, with the potentials In_d, Ga_d_GW, Zn, O and H, at 450 eV, in a periodic amorphous cell of about 72 metal atoms, made self-consistent at the one k-point (¼, ¼, ¼). Each run begins with a rough one in PBEsol, which in a charged cell gives a BRMIX warning, as it starts from neutral atoms. Every run is a single point at a structure that r²SCAN relaxed in our DFT code, in a cell that a learned potential had quenched. A defect's structure is a minimum from a search about one site. It needn't be the lowest there, nor its charge the stable one. The cell has one defect for about 100 O, and a uniform background cancels any charge. Its O are matched to the perfect film's by the least movement, which also names any vacant site, and a distance from the defect is from the nearest of that site and its H. r²SCAN and LAK are meta-GGAs, and HSE06 is a screened hybrid. A quadrupole coupling, as NMR sees it, is C_Q = eQV_zz/h, where V_zz is the largest principal value in size of the electric field gradient at the nucleus, with the atoms at rest and no spin. η is that tensor's asymmetry, from 0 to 1, and near 1 the sign of C_Q means little. Q is 2.85783 for ²H, −25.58 for ¹⁷O, 772 for ¹¹⁵In, 107 for ⁷¹Ga and 122 for ⁶⁷Zn, in mb (Pyykkö, Mol. Phys. 116, 1328, 2018), the last good to 8%. The cores are frozen, so their polarisation is left out. The atoms described are any H, any hydroxyl's O, the nearest metal to any H on metal and, where electrons are trapped, the nearby metal or pair of metals whose spheres gain most s electrons in r²SCAN. Beside an H, those must also match the metals that hold the electrons in our DFT code. If that leaves no O or no metal, the most changed one is added, which is that within 4 Å whose 1s level the defect moves most, up or down. In, Ga and Zn count as bonded to O within 2.65, 2.35 and 2.5 Å, and to H within 2.45, 2.2 and 2.25, and H to O within 1.3.", "film's_making": "The film is modelled by 8 cubic, periodic and stoichiometric cells of 168 atoms, with no surface and no hydrogen of their own. A learned potential cooled each from a melt, at 10 K/ps from 1,900 to 700 K, at no pressure. r²SCAN relaxed the cells to zero pressure, though a cube keeps a shear stress of about 1 GPa, and aged them: it put a vacancy (neutral, and +2) or a proton at each O, or a hydride beside each metal atom, relaxed, undid that and relaxed again, and kept any form that was over 0.04 eV lower with no O–O or metal–metal bond. A wider search can still find lower ones. A sputtered or ALD film isn't made so, and its structure may differ.", "known_errors": "Against PySCF's r²SCAN with all electrons in 11 small molecules, the gradients at In, Ga and Zn were on average 10 to 12% too small with the usual potentials, and 2 to 4% with semicore ones, which free the next s and p shells. With either they were about 4% too small at O, and 3% too large at H. In four cells of amorphous InGaZnO₄, semicore potentials raised In's by 10%, Ga's by 9% and Zn's by 4%. No value here is corrected for that. In five defects' cells with the usual potentials, a cutoff of 600 eV or four k-points moved an element's in r²SCAN by under 1% on average. No larger cell was tried, and no second code has repeated a film.", "lab_check": "Against seven measured couplings of Zn, Ga and O in crystalline oxides and hydroxides, r²SCAN's median miss was 20%, which misses our bar of 15%, LAK's 20% and HSE06's 18%. r²SCAN's were 20 to 26% too small at three Ga, 43% at the one Zn, and up to 17% too large at three O. With semicore potentials, which we tried afterwards, its median miss was 18%. We found none at In or H, or in a film.", "series": "Quadrupole couplings: pairs of H in oxygen vacancies in amorphous In–Ga–Zn oxide (In:Ga:Zn = 1:3:2)", "cell": {"name": "cell 2, site 85", "atoms_with_no_defect": "In12 Ga36 Zn24 O96", "side_Å": 12.81, "film's_density_g/cm³": 5.48}, "charge": "+2", "hydrogen_is": "one H on metal and a hydroxyl", "metals_about_the_vacant_site_in_the_perfect_film": "GaZn3", "atoms_within_4_Å_of_the_defect_or_described_below,_by_their_numbers_in_this_cell,_xyz_in_Å": "the vacant site: 0.51 -0.05 -0.06; H 167: 0.00 0.00 0.00; H 168: -1.34 0.37 2.93; O 101: -1.07 1.27 3.23; Ga 14: -0.21 1.19 -1.04; O 162: -1.58 -1.32 2.95; Zn 58: 1.86 -0.71 -1.52; Zn 69: 2.06 0.32 1.48; Zn 60: -1.54 -1.53 0.93; Ga 27: -1.88 1.61 4.97; Ga 15: -0.56 2.59 1.97; O 130: 1.29 1.27 -2.16; O 78: 3.10 0.29 -0.27; O 121: -2.82 -0.23 0.75; O 118: -0.31 2.73 0.02; Ga 32: 0.02 -1.91 3.65; O 122: 1.15 -1.43 2.27; O 86: 0.19 -1.47 -2.44; O 126: -3.56 1.74 3.96; O 139: -0.40 -2.83 0.14; O 115: -1.87 0.94 -1.99; O 142: 2.40 -2.27 -0.29; O 165: 1.31 1.93 2.08; Ga 44: 1.26 -2.80 1.02; Ga 20: -3.05 -2.02 3.83; In 2: -4.32 0.60 1.96; O 103: -2.58 0.25 5.99; O 129: -0.13 1.62 5.76; O 96: 0.15 -1.33 5.40; O 102: -2.26 3.33 1.65; O 90: -4.52 -0.96 3.52; Zn 70: -1.69 -1.06 -2.98; Ga 23: -3.50 0.31 -0.95; Ga 19: -3.59 3.32 2.90; O 138: -3.09 -1.48 -1.62; Ga 37: -0.07 -3.44 -1.68; Ga 31: 1.11 0.24 5.90; In 10: 3.50 1.77 -1.70; Zn 54: 4.18 -1.26 0.32; O 77: 0.17 4.00 3.16; O 109: 3.73 -0.58 2.20; Zn 68: -1.63 -1.28 -6.27; O 98: 2.74 3.23 -0.28", "about_this_form": ["The film doesn't go back once this defect is undone, so its changes include a lasting rearrangement."], "nuclei": [{"nucleus": "²H of atom 167", "is": "an H on metal", "neighbours_(and_how_many_O_each_metal_has)": "Ga at 1.59 Å (3 O); nearest O at 2.75 and 2.82 Å", "C_Q_MHz": {"r²SCAN": 0.067, "LAK": 0.07, "HSE06": 0.068}, "η": {"r²SCAN": 0.09, "LAK": 0.09, "HSE06": 0.1}}, {"nucleus": "²H of atom 168", "is": "a hydroxyl's H", "neighbours_(and_how_many_O_each_metal_has)": "nearest O at 0.987 and 1.71 Å; its O has Ga at 1.89 Å (5 O), Ga at 1.94 Å (5 O)", "C_Q_MHz": {"r²SCAN": 0.224, "LAK": 0.222, "HSE06": 0.224}, "η": {"r²SCAN": 0.1, "LAK": 0.1, "HSE06": 0.1}}, {"nucleus": "¹⁷O of atom 101", "is": "a hydroxyl's O", "neighbours_(and_how_many_O_each_metal_has)": "Ga at 1.89 Å (5 O), Ga at 1.94 Å (5 O); H at 0.987 Å", "from_the_defect_Å": 0.99, "in_the_perfect_film": "Ga at 1.85 Å (5 O), Ga at 1.86 Å (5 O), In at 2.22 Å (6 O)", "moved_from_there_Å": 0.36, "in_the_perfect_film_in_r²SCAN": {"C_Q_MHz": 4.93, "η": 0.74}, "C_Q_MHz": {"r²SCAN": 7.78, "LAK": 7.6, "HSE06": 7.89}, "η": {"r²SCAN": 0.47, "LAK": 0.54, "HSE06": 0.46}}, {"nucleus": "⁷¹Ga of atom 14", "is": "the nearest metal to an H on metal", "neighbours": "O at 1.87, 1.88 and 1.92 Å; H at 1.59 Å; nearest metal Zn at 2.85 Å", "from_the_defect_Å": 1.59, "in_the_perfect_film": "O at 1.82, 1.88, 1.89 and 1.92 Å; nearest metal Zn at 2.87 Å", "moved_from_there_Å": 0.11, "in_the_perfect_film_in_r²SCAN": {"C_Q_MHz": -10.5, "η": 0.62}, "C_Q_MHz": {"r²SCAN": -10.5, "LAK": -10.4, "HSE06": -10.5}, "η": {"r²SCAN": 0.6, "LAK": 0.61, "HSE06": 0.65}}], "other_atoms_within_4_Å": {"columns": "the atom (and its neighbours), its distance from the defect in Å, C_Q in MHz in the perfect film in r²SCAN, the same here in r²SCAN, LAK and HSE06, and η here in r²SCAN", "rows": ["O 162 (Ga2Zn, was InGa2Zn) 1.71 4.12 3.25 3.05 3.38 0.64", "Zn 58 (5 O, was 6 O) 2.10 11.1 18.0 18.3 18.0 0.71", "Zn 69 (4 O, was 5 O) 2.21 26.6 25.2 25.7 25.5 0.95", "Zn 60 (3 O, was 5 O) 2.36 -26.2 43.1 43.9 44.2 0.85", "Ga 27 (5 O) 2.44 -16.6 17.7 17.7 18.1 0.50", "Ga 15 (5 O) 2.54 26.8 19.0 19.0 19.6 0.89", "O 130 (InGaZn2) 2.60 -3.72 -3.71 -3.62 -3.84 0.86", "O 78 (InZn3) 2.62 -2.63 -2.34 -2.18 -2.48 0.89", "O 121 (InGaZn) 2.70 2.80 4.35 3.93 4.60 0.52", "O 118 (Ga3) 2.75 4.52 5.12 4.90 5.27 0.40", "Ga 32 (4 O) 2.76 -13.3 -11.9 -11.9 -12.4 0.43", "O 122 (Ga2Zn, was Ga2Zn2) 2.78 -3.92 5.13 4.93 5.26 0.28", "O 86 (Ga2Zn2) 2.79 2.95 2.23 2.15 2.23 0.83", "O 126 (InGa2Zn) 2.80 -2.30 2.48 2.36 2.58 0.71", "O 139 (Ga2Zn) 2.86 4.52 5.71 5.39 5.87 0.33", "O 115 (Ga3Zn) 2.89 -2.97 -2.82 -2.74 -2.91 0.95", "O 142 (InGaZn2) 2.93 -3.15 -2.90 -2.73 -3.06 0.11", "O 165 (Ga2Zn) 3.02 5.03 5.70 5.39 5.84 0.22", "Ga 44 (4 O) 3.05 12.4 8.4 8.5 8.8 0.59", "Ga 20 (4 O) 3.07 -12.2 10.2 10.2 10.5 0.95", "In 2 (6 O) 3.14 -238 180 177 190 0.31", "O 103 (Ga2Zn) 3.30 5.27 5.07 4.71 5.28 0.45", "O 129 (Ga2Zn) 3.31 5.79 6.10 5.74 6.27 0.88", "O 96 (InGa2Zn) 3.34 3.10 3.64 3.47 3.79 0.21", "O 102 (Ga2Zn) 3.35 5.03 5.32 4.92 5.54 0.42", "O 90 (InGa2) 3.49 4.84 4.05 3.81 4.24 0.59", "Zn 70 (5 O, was 4 O) 3.58 -20.3 23.5 24.1 23.8 0.78", "Ga 23 (5 O) 3.64 38.8 31.0 31.3 32.2 0.19", "Ga 19 (4 O) 3.71 -10.9 20.2 20.2 21.0 0.03", "O 138 (InGaZn2) 3.79 -1.38 -1.53 -1.44 -1.56 0.69", "Ga 37 (5 O) 3.80 17.6 -17.0 -17.4 -17.7 0.60", "Ga 31 (4 O) 3.85 -16.9 -15.3 -15.5 -16.0 0.83", "In 10 (6 O) 3.87 -300 267 264 279 0.65", "Zn 54 (4 O) 3.88 32.3 -27.0 -27.2 -28.3 0.58", "O 77 (Ga3) 3.94 3.70 3.79 3.55 3.93 0.32", "O 109 (GaZn3, was GaZn2) 3.96 -4.23 -2.72 2.60 -2.87 0.90", "Zn 68 (4 O) 3.97 -27.8 -27.1 -27.3 -28.2 0.46", "O 98 (InGa2) 3.97 5.52 5.75 5.34 5.97 0.33"]}, "run_times": ["r²SCAN ground state, with core levels and field gradients, in VASP, 2 runs (168 to 169 atoms): 660 to 920 s each on 16 vCPUs (AMD EPYC, Intel Xeon).", "LAK ground state, with core levels and field gradients, in VASP (169 atoms): 634 s on 16 vCPUs (AMD EPYC).", "HSE06 ground state, with core levels and field gradients, in VASP (169 atoms): 4,449 s on 16 vCPUs (AMD EPYC)."]}